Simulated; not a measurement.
{"formula": "Rb3Sr2SbO6", "space_group": "C2/m", "property": "spin–orbit splittings at the band edges", "method": {"name": "r²SCAN with spin–orbit coupling", "program": "dft", "known_error": "In our tests on 11 semiconductors with no atom heavier than tellurium, r²SCAN's split-off energies were typically 5% under the measured ones (in Carrier and Wei, arXiv:cond-mat/0403409), while its gaps are usually too narrow, and its spin splittings have had only one test against measurement (Sakano et al., arXiv:1205.3005)."}, "notes": ["The bands, and so the gap, were made self-consistent with spin–orbit coupling, with no atom moved.", "The crystal has an inversion, which with time reversal keeps every level twofold, so no band's spins are split.", "Coordinates of k are in the reciprocal axes of the conventional cell.", "The remaining notes are on the crystal's structure and ground state.", "The gap in r²SCAN is typically 20 to 30% too narrow, by our tests."], "structure": {"cell": {"a": 6.176, "b": 10.679, "c": 6.75, "beta": 107.72}, "sites": [["Rb", "2a", 0, 0, 0], ["Rb", "4g", 0, 0.3315, 0], ["Sr", "4h", 0, 0.1666, 0.5], ["Sb", "2d", 0, 0.5, 0.5], ["O", "4i", 0.2855, 0, 0.6803], ["O", "8j", 0.1972, 0.3624, 0.6777]], "relaxed_in": "r²SCAN", "starting_structure": "a calculated one from the Alexandria database"}, "values": {"r²SCAN_gap_without_the_coupling_eV": 2.9, "r²SCAN_gap_with_the_coupling_eV": 2.9, "valence_top_at": "near k = (0.06, 0.01, 0.41)", "conduction_bottom_at": "Γ", "valence_spin_splitting_meV": 0, "valence_spin_splitting_coefficient_α_eV_Å": 0, "conduction_spin_splitting_meV": 0, "conduction_spin_splitting_coefficient_α_eV_Å": 0}, "ground_state": {"method": "r²SCAN", "program": "dft", "energy_above_hull_meV_per_atom": 0, "magnetic_order": "none"}, "notes_on_the_results": {"notes": ["Without the coupling, neither edge is a threefold level that lies clear of the other bands, so no split-off energy is given."]}, "run_times": {"this_property": ["r²SCAN+SOC single point with band energies (12 atoms, 45 k-points, with a search for the band edges over many further k-points): 19 s on 16 vCPUs (AMD EPYC)."]}}